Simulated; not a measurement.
{"formula": "AgCu2TaSe4", "space_group": "P-42m", "property": "point defect", "of": {"defect": "Ti on Ta's site"}, "method": {"name": "HSE06 supercell at one k-point, with the atoms held where r²SCAN+rVV10 left them after a search in PBEsol, and corrected for its size", "program": "VASP 6.6.1, with our DFT code for the band gap and the permittivities, and pydefect 0.10.1 for the correction"}, "notes": ["Charges from +1 to −1 were calculated, in a supercell of 48 atoms whose images lie 10.0 Å apart. There, at one mean-value k-point, away from Γ, VASP relaxed nine defect structures with PBEsol, and then, with r²SCAN+rVV10, the best at each charge that the defect held. A relaxation stops, often at its first step in the second functional, once it is predicted to gain under 4 meV more in the first or 8 meV in the second, and that gain is counted. One that runs out of steps may have up to 50 meV left. The size correction (after Kumagai and Oba) uses a static permittivity of 6.1 to 6.7 by axis.", "Where Ti has a partly filled d or f shell, its levels are less sure, since its structures and spins come from semilocal functionals, and a hybrid too can misplace such a shell.", "Only the nearest neighbours are listed, so longer bonds may be left out.", "The remaining notes are on the crystal's structure and ground state.", "r²SCAN+rVV10 puts Cu's and Ag's filled d levels too high, so such a compound's gap is typically 0.6 to 1.1 eV too narrow, and can close."], "caution": "Some of these results are doubtful; see the notes after them.", "values": {"host_band_gap_eV": 2.31, "stable_charges": [0, -1], "transition_levels": [{"charges": "0/-1", "above_valence_band_eV": null, "below_conduction_band_eV": null}]}, "structure": {"cell": {"a": 5.651, "c": 6.056}, "sites": [["Ag", "1a", 0, 0, 0], ["Cu", "2f", 0.5, 0, 0.5], ["Ta", "1c", 0, 0, 0.5], ["Se", "4n", 0.2555, 0.2555, 0.2748]], "relaxed_in": "r²SCAN+rVV10", "starting_structure": "a calculated one, made by putting other elements into a structure from the Materials Project or the Crystallography Open Database and relaxing it with the learned potential PET-OMat"}, "ground_state": {"method": "r²SCAN+rVV10", "program": "our DFT code", "energy_above_hull_meV_per_atom": 0, "magnetic_order": "none"}, "notes_on_the_results": {"notes": ["VASP then ran HSE06 on three of the defect's structures and on the perfect cell, with the atoms held. Those are the states that were stable in r²SCAN or might become so, with any other spin that lay lowest in PBEsol but that neither of the two could hold, and the hybrid hasn't tested any other charge. The valence-band top is the perfect cell's highest level, moved by r²SCAN's step from its k-point to the true top, and the gap of 2.3 eV is HSE06's by our DFT code. These values leave out spin–orbit coupling, which narrows the ground state's gap by 0.03 eV.", "A carrier is widely spread in the hybrid. In so small a cell its exchange with itself and the size correction then make its level too deep, so that isn't settled. In our tests such acceptors came out 0.15 to 0.35 eV deeper than measured.", "As the Fermi level rises through the gap, the defect's charge goes from 0 to −1. (0/−1) isn't settled, and came out 0.41 eV above the valence-band top and 1.91 eV below the conduction-band bottom. No positive state was found to be stable in the gap (though the crossing (+1/0) lies only 0.05 eV inside the valence band).", "Counting from the valence-band top, the study from r²SCAN+rVV10's energies, in the same gap, has (0/−1) at 0.25 eV.", "At a charge of −1, it has 4 Se at 2.44 Å and 4 Cu at 2.81 Å, where Ta had 4 Se at 2.46 Å and 4 Cu at 2.83 Å. At a charge of 0, with one unpaired electron, it has 4 Se at 2.43 Å and 4 Cu at 2.81 Å, where Ta had 4 Se at 2.46 Å and 4 Cu at 2.83 Å.", "At a charge of 0 a carrier has a wide orbital, which in so small a cell gains up to 0.11 eV too much by exchange with itself, so it may be bound that much less."], "on_the_method": {"known_error": "Only two deep acceptors' levels were checked, which were 0.06 and 0.13 eV deeper than measured."}}, "run_times": {"this_property": ["Our DFT code, r²SCAN single point, 2 runs (8 atoms): 6 s (48 k-points) and 15 s (192 k-points) on 4 vCPUs (AMD EPYC).", "Our DFT code, r²SCAN single point with band energies, 2 runs (8 atoms, 48 k-points): 6 s (bands at 13 k-points) and 16 s (bands at 41 k-points) on 4 vCPUs (AMD EPYC).", "Our DFT code, HSE06 single point with band energies (8 atoms, 54 k-points, bands at 8 k-points): 92 s on 16 vCPUs (Intel Xeon).", "Our DFT code, r²SCAN single point with band energies (8 atoms, 5×5×5 k-mesh, bands at 4 k-points): 7 s on 4 vCPUs (AMD EPYC).", "Our DFT code, r²SCAN DFPT Γ-point phonons, permittivity and Born charges with their ground state (8 atoms, 5×5×5 k-mesh, further k-points of its own for the field's response): 52 s on 16 vCPUs (Intel Xeon).", "pydefect, finite-size charge corrections, 13 runs: 2 to 4 s each on 4 vCPUs, summing to 28 s.", "Its runs, timed or not, include those on the perfect crystal, and the semilocal search for the defect's structures."]}}